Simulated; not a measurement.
{"formula": "PaTiI6", "space_group": "P-31m", "property": "orbital make-up of the electronic states", "method": {"name": "r²SCAN+U+rVV10 (U = 1.4 eV on Ti), with Löwdin's projections of the states", "program": "our DFT code", "known_error": "In our tests on eleven compounds of Cr to Ni, VASP's U, which acts on other orbitals than our DFT code's, gave the d states 1 to 9 points more of the valence edge, in one made the lowest empty state another band's, and moved the d states' centre up by up to 0.4 eV and the anion's p down by up to 0.6 in the five where those were compared, while another choice of orbitals often changes a share by 10 to 60% of itself."}, "notes": ["Our DFT code projects the states on free atoms' orbitals, made orthogonal by Löwdin's method, and our own script averages over energy, so counts and shares are approximate.", "A shell's centre is the mean energy of the middle 80% of its filled states, over all its element's atoms, and its marks are the means around their 10% and 90% points. Its count includes its share of the bonds, so a formally empty shell has one too.", "The U lowers the filled states of the shell that it acts on and raises the empty ones, so these figures depend on its size.", "In reality the 5f states of Pa are much changed by spin–orbit coupling and by correlation, which are left out, so their figures are only a rough guide.", "The shares of the highest filled and the lowest empty state are means over any states that are degenerate with them. Those within 0.3 eV can differ, since a flatter band nearby can outweigh that state.", "The rest of the states lies in shells that aren't named, such as most elements' outer s, or in no orbital, as between the atoms. Most metals' empty p shells aren't projected on, so their neighbours' counts and shares take in part of that weight.", "The d shell of Pa is wide enough to take in part of the neighbours' states, so its weight in the filled states can be too high.", "These states are calculated without spin–orbit coupling, which would split I 5p.", "The remaining notes are on the crystal's structure and ground state.", "Few compounds of Pa have been made, so a missing competing phase is likelier than usual.", "A partly filled 5f shell has several states in r²SCAN, and a calculation can end in one that is up to 0.1 eV per atom above the lowest, with another gap and another ranking of the magnetic orders.", "r²SCAN puts the filled 5f levels of protactinium too high and the empty ones too low, so the real gap may be much wider than r²SCAN's, as it was by 1.5 to 2 eV in our tests of three dioxides.", "With spin–orbit coupling a gap in r²SCAN+U+rVV10 is usually too narrow, so it needn't be nearer the real one than the gap without.", "r²SCAN+U+rVV10 can choose the wrong magnetic order, or give one to a crystal that really has none."], "caution": "The crystal's structure or ground state is in some doubt; see the notes after the results.", "structure": {"cell": {"a": 7.318, "c": 7.136}, "sites": [["Pa", "1a", 0, 0, 0], ["Ti", "1b", 0, 0, 0.5], ["I", "6k", 0.3265, 0, 0.2619]], "relaxed_in": "r²SCAN+U+rVV10 (U = 1.4 eV on Ti)", "starting_structure": "a calculated one from the Alexandria database"}, "values": {"filled_shells": {"Pa 6d": {"electrons_per_atom": 2.5, "centre_eV": null, "lower_mark_eV": null, "upper_mark_eV": -2.5}, "Pa 5f": {"electrons_per_atom": 1.9, "centre_eV": -1.02, "lower_mark_eV": -2.9, "upper_mark_eV": 0.0}, "Ti 3d": {"electrons_per_atom": 2.7, "centre_eV": -1.75, "lower_mark_eV": -4.0, "upper_mark_eV": -0.6}, "I 5p": {"electrons_per_atom": 5.2, "centre_eV": -2.97, "lower_mark_eV": -4.2, "upper_mark_eV": -1.9}}, "shares_within_0.3_eV_of_the_valence_band_top_percent": {"Pa 5f": 95, "Ti 3d": 4, "I 5p": 1}, "shares_within_0.3_eV_of_the_conduction_band_bottom_percent": {"Pa 5f": 82, "I 5p": 12, "Ti 3d": 3, "Pa 6d": 1, "the rest": 2}, "shares_of_the_highest_filled_state_percent": {"Pa 5f": 91, "Ti 3d": 8}, "shares_of_the_lowest_empty_state_percent": {"Pa 5f": 83, "I 5p": 13, "Pa 6d": 1, "Ti 3d": 1, "the rest": 3}}, "ground_state": {"method": "r²SCAN+U+rVV10", "program": "our DFT code", "energy_above_hull_meV_per_atom": 0, "magnetic_order": "antiferromagnetic"}, "notes_on_the_results": {"notes": ["Part of Pa 6d lies far down, among the s bands, which pull its lower mark down to −13.1 eV, and can pull its centre too, which comes out at −4.65 eV, so neither is given as a value.", "Energies are from the valence-band top, and states are counted down to −12 eV, or −17 for Pa 6d, Ti 3d and I 5p. A shell may have gaps between its marks, so its centre is a mean and needn't be a level. Weight in a distant band can pull a mark far out, and the centre too.", "The remaining notes are on the crystal's structure and ground state.", "The crystal's relaxation began in space group C2/m with 8 atoms in the primitive cell, and ended within 0.03 Å of the higher symmetry of space group P-31m.", "The ground state's moments on protactinium are the spins alone, without the orbital moments that spin–orbit coupling brings. The real moments on protactinium, and their order, may be quite different, or they may vanish.", "The electrons with a U may settle in several states, and this is the lowest that a search found in this cell."]}, "run_times": {"this_property": ["Our DFT code, r²SCAN+U+rVV10 single point with density of states (16 atoms, 48 k-points, 320-point k-mesh for the density of states, spin-polarised): 4.9 min on 16 vCPUs (Intel Xeon)."]}}